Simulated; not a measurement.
{"formula": "KCaSiO3(OH)", "space_group": "P2_1", "property": "refractive index and optical absorption", "method": {"name": "r²SCAN by independent particles, moved to HSE06's gap, without excitons, local fields, phonons or spin–orbit coupling", "program": "dft", "known_error": "In our tests on 54 crystals with direct gaps over 1.2 eV, it missed the refractive index measured below the gap by 3% on average, while Abbe numbers were about a quarter too high, and absorption near the edge was often only half the measured."}, "notes": ["The onsets share the error of HSE06's gap. In our tests on 19 crystals other than halides to which it gave over 6 eV, HSE06 missed the measured gap, mostly an edge of absorption, by 0.65 eV on average, and was usually too narrow.", "The remaining notes are on the crystal's structure and ground state.", "The gap in r²SCAN is typically 20 to 30% too narrow, by our tests."], "values": {"refractive_index_at_long_wavelengths": 1.62, "electronic_permittivity": 2.61, "refractive_index_at_589_nm": 1.63, "refractive_index_at_589_nm_by_polarisation": {"at 21° from a": 1.62, "along b": 1.63, "at 50° from c": 1.64}, "birefringence_at_long_wavelengths": 0.017, "birefringence_at_589_nm": 0.017, "abbe_number": 66, "onset_of_direct_absorption_at_1_per_μm_eV": 7.04, "onset_above_band_gap_eV": 0.91, "onset_of_direct_absorption_at_10_per_μm_eV": 7.6, "direct_absorption_at_589_nm_per_μm": 0, "efficiency_of_an_ideal_solar_cell_0.5_μm_thick_by_direct_absorption_percent": 0.0}, "structure": {"cell": {"a": 5.549, "b": 7.447, "c": 5.605, "beta": 118.93}, "sites": [["K", "2a", 0.1448, 0, 0.2814], ["Ca", "2a", 0.4942, 0.2476, 0.0063], ["H", "2a", 0.4604, 0.7309, 0.4612], ["Si", "2a", 0.1803, 0.489, 0.372], ["O", "2a", 0.1527, 0.9984, 0.7871], ["O", "2a", 0.3101, 0.6715, 0.2904], ["O", "2a", 0.3045, 0.3235, 0.2762], ["O", "2a", 0.3137, 0.4937, 0.7021]], "relaxed_in": "r²SCAN", "starting_structure": "a calculated one from the Materials Project"}, "ground_state": {"method": "r²SCAN", "program": "dft", "energy_above_hull_meV_per_atom": 17, "magnetic_order": "none"}, "notes_on_the_results": {"notes": ["Every transition is moved up by 1.08 eV, which makes the least direct gap 6.13 eV, as in HSE06. That is also its band gap, to within 0.02 eV.", "The transition across r²SCAN's least direct gap, at Γ, is weak: its Kane energy 2|p|²/m is 0.04 eV, as a mean over polarisations. That is summed over the 2 transitions within about 0.03 eV of the lowest. The first transition at that point whose mean Kane energy is 1 eV or more lies 0.92 eV higher.", "Direct absorption that is under 1 per μm, but can still matter in a thick piece, begins at the least direct gap of 6.13 eV.", "Some polarisation reaches 1 per μm at 6.89 eV, and at 7.11 eV all of them do, a spread of 0.22 eV. The first polarisation lies along b and the last at 13° from a, 90° apart.", "Up to 13 eV, the mean ε₂, smoothed by 0.1 eV, has a peak of 3.3 at 10.6 eV."]}, "run_times": {"this_property": ["HSE06 single point with band energies (16 atoms, 32 k-points, bands at 4 k-points): 13 s on 16 vCPUs (AMD EPYC).", "r²SCAN single point with independent-particle optics (16 atoms, 90 k-points, 104 bands, k·p interpolation between the k-points): 38 s on 4 vCPUs (AMD EPYC 9R45).", "r²SCAN single point with independent-particle optics (16 atoms, 90 k-points, 1 k-point for the optics, 40 empty bands): 45 s on 4 vCPUs (Intel Xeon).", "Together these used 9.0 vCPU-minutes."]}}